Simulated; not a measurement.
{"formula": "Na2BeCl4", "space_group": "Pnma", "property": "refractive index and optical absorption", "method": {"name": "r²SCAN by independent particles, moved to HSE06's gap, without excitons, local fields, phonons or spin–orbit coupling", "program": "dft", "known_error": "In our tests on 54 crystals with direct gaps over 1.2 eV, it missed the refractive index measured below the gap by 3% on average, while Abbe numbers were about a quarter too high, and absorption near the edge was often only half the measured."}, "notes": ["The onsets rest on HSE06's gap, which is too narrow in such halides, and leave out excitons, which lower a real edge and so take back part of that error. In our tests on five, that gap lay from 1.5 eV under the measured edge of absorption to 0.3 above it.", "The remaining notes are on the crystal's structure and ground state.", "The gap of a halide in r²SCAN is typically 25 to 35% too narrow, by our tests."], "values": {"refractive_index_at_long_wavelengths": 1.59, "electronic_permittivity": 2.52, "refractive_index_at_589_nm": 1.6, "refractive_index_at_589_nm_by_polarisation": {"along a": 1.6, "along b": 1.6, "along c": 1.61}, "birefringence_at_long_wavelengths": 0.005, "birefringence_at_589_nm": 0.005, "abbe_number": 53, "onset_of_direct_absorption_at_1_per_μm_eV": 7.16, "onset_above_band_gap_eV": 0.17, "onset_of_direct_absorption_at_10_per_μm_eV": 7.79, "direct_absorption_at_589_nm_per_μm": 0, "efficiency_of_an_ideal_solar_cell_0.5_μm_thick_by_direct_absorption_percent": 0.0}, "structure": {"cell": {"a": 13.324, "b": 8.038, "c": 6.088}, "sites": [["Na", "4a", 0, 0, 0], ["Na", "4c", 0.2274, 0.25, 0.4817], ["Be", "4c", 0.4074, 0.25, 0.9037], ["Cl", "4c", 0.0511, 0.25, 0.7181], ["Cl", "4c", 0.4078, 0.25, 0.2351], ["Cl", "8d", 0.164, 0.5462, 0.2771]], "relaxed_in": "r²SCAN", "starting_structure": "a calculated one from the Materials Project"}, "ground_state": {"method": "r²SCAN", "program": "dft", "energy_above_hull_meV_per_atom": 0, "magnetic_order": "none"}, "notes_on_the_results": {"notes": ["Every transition is moved up by 0.65 eV, which makes the least direct gap 7.00 eV, as in HSE06. That is also its band gap.", "The transition across r²SCAN's least direct gap, at Γ, is forbidden or nearly so: its Kane energy 2|p|²/m is under 0.01 eV. The first transition at that point whose mean Kane energy is 1 eV or more lies 0.16 eV higher.", "The polarisations' onsets lie close together: their spread, from where one reaches 1 per μm to where all do, is 0.02 eV.", "Up to 14 eV, the mean ε₂, smoothed by 0.1 eV, has a peak of 4.9 at 10.7 eV."]}, "run_times": {"this_property": ["HSE06 single point with band energies (28 atoms, 8 k-points, bands at 5 k-points): 22 s on 16 vCPUs (AMD EPYC).", "r²SCAN single point with independent-particle optics (28 atoms, 36 k-points, 18-point k-mesh for the optics, 226 bands, k·p interpolation between the k-points): 2.4 min on 4 vCPUs (AMD EPYC).", "r²SCAN single point with independent-particle optics (28 atoms, 36 k-points, 1 k-point for the optics, 77 empty bands): 37 s on 4 vCPUs (AMD EPYC).", "Together these used 18 vCPU-minutes."]}}